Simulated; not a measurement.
{"material": "monolayer phosphorene on Ti(10-10)", "family": "contacts to monolayer semiconductors", "design": {"channel": "phosphorene", "contact": "Ti", "face": "(10-10)"}, "system": "monolayer phosphorene on Ti(10-10)", "channel": "phosphorene", "contact": "Ti", "contact_structure": "hcp", "contact_face": "(10-10)", "method": "One unstrained sheet on a slab of the contact, relaxed in r²SCAN+rVV10 by our DFT code, with 0.1 eV of Gaussian smearing, from a structure that the learned potential PET-MAD had chosen and relaxed. The free sheet's HSE06 band edges, with spin–orbit shifts from r²SCAN in VASP, are placed by the electrostatic potential at the sheet's innermost atoms. The values are the cells' weighted mean.", "check_against_measurements": {"summary": "Against published spectra of 18 monolayers on clean conductors (such as those of Bruix et al.), hole barriers were 0.20 eV off (root mean square, and 0.64 at worst), and the change from one channel to another 0.13 eV off, while three monolayer transistors' electron barriers (Xing et al. and Liu et al.) were 0.16 to 0.63 eV under the calculated ones. The change from one contact to another is much less sure: in those spectra it was 0.23 eV off, no better than predicting no change (0.20), and in devices, mostly of thicker flakes that were calculated as one sheet, it was 0.34 eV off against 0.42, a gain that rests on one laboratory's series, with only 5 of 14 large calculated changes measured at half their size or more. One more measured contact gave no result, as its relaxation didn't settle. A later comparison, with one spectrum each of MoSSe, WSSe, PtTe₂, phosphorene, arsenene and PbI₂ (such as that of Sakano et al.), was worse: their hole barriers were 0.38 eV off (0.73 for phosphorene), and a change of channel 0.41 eV, against 0.73 for predicting none. Beyond those, only the dichalcogenides of Mo and W, PtSe₂, InSe and GaSe were compared. The other properties, the metallic compounds and most of the other contacts weren't.", "properties": {"electron barrier": {"bar": "missed, with an error of 0.23 eV in a change of contact in spectra, against 0.20 for predicting no change, though it met the bar in devices and, over all the spectra, for a change of channel", "least_change_taken_as_resolved": "0.45 eV"}, "hole barrier": {"bar": "missed, with an error of 0.23 eV in a change of contact in spectra, against 0.20 for predicting no change, though it met the bar in devices and, over all the spectra, for a change of channel", "least_change_taken_as_resolved": "0.45 eV"}}, "failed": {"a barrier's change between two contacts, against spectra": "an error in a change of 0.23 eV, against a bar of 0.40 and 0.20 for predicting no change, though it beat that against devices"}}, "limits": "This is an ideal, clean and static contact to an undoped sheet, unlike a metal that is evaporated straight onto one. The free sheet's edges are moved rigidly, which leaves out the contact's screening of the gap and the mixing of their states. Barriers read from transistors can be far lower. Only pure Fe, Co and Ni have spin, and no charge density wave is looked for, though a contact's free top layer can relax into one. The sheet can shift one thin slab's work function by up to about 0.3 eV.", "caution": "Some of these results are doubtful; see the notes after them.", "definitions": "The electron barrier is the sheet's conduction edge less the Fermi level, and the hole barrier the Fermi level less its valence edge. The spacing is between the two facing planes of atoms. The work of separation parts the two without letting either relax.", "free_sheet": {"structure": "black phosphorus", "lattice_A": [3.287, 4.587], "ionisation_energy_eV": 5.432, "electron_affinity_eV": 3.915}, "values": {"electron_barrier_eV": 1.058, "hole_barrier_eV": 0.459, "work_function_of_slab_underside_eV": 3.858, "vacuum_level_change_on_adding_sheet_eV": 0.946, "rigid_work_of_separation_J_per_m2": 6.741, "spacing_between_outer_planes_A": 1.442}, "cells": [{"contact_thickness": "8 planes", "contact_strains": [-0.0048, -0.0213], "area_A2": 105.52, "weight": 0.5, "values": {"electron_barrier_eV": 1.036, "hole_barrier_eV": 0.481, "work_function_of_slab_underside_eV": 3.867, "vacuum_level_change_on_adding_sheet_eV": 0.932, "rigid_work_of_separation_J_per_m2": 6.323, "spacing_between_outer_planes_A": 1.508}, "largest_force_eV_per_A": 0.027, "structure_from_learned_potential": {"cell_A": [[3.287, 9.173, 0.0], [-9.86, 4.587, 0.0], [0.0, 0.0, 27.149]], "symbols": ["P", "P", "P", "P", "P", "P", "P", "P", "P", "P", "P", "P", "P", "P", "P", "P", "P", "P", "P", "P", "P", "P", "P", "P", "P", "P", "P", "P", "Ti", "Ti", "Ti", "Ti", "Ti", "Ti", "Ti", "Ti", "Ti", "Ti", "Ti", "Ti", "Ti", "Ti", "Ti", "Ti", "Ti", "Ti", "Ti", "Ti", "Ti", "Ti", "Ti", "Ti", "Ti", "Ti", "Ti", "Ti", "Ti", "Ti", "Ti", "Ti", "Ti", "Ti", "Ti", "Ti", "Ti", "Ti", "Ti", "Ti", "Ti", "Ti", "Ti", "Ti", "Ti", "Ti", "Ti", "Ti", "Ti", "Ti", "Ti", "Ti", "Ti", "Ti", "Ti", "Ti", "Ti", "Ti", "Ti", "Ti", "Ti", "Ti", "Ti", "Ti"], "positions_A": [[-5.593, 13.274, 19.515], [-3.819, 14.435, 20.149], [-3.945, 14.526, 16.335], [-5.383, 17.286, 16.853], [-5.54, 17.228, 19.234], [-4.344, 19.074, 19.353], [-4.313, 19.286, 16.968], [-6.106, 21.753, 17.038], [-2.522, 12.72, 19.721], [-0.659, 13.832, 19.941], [-1.027, 15.194, 18.194], [-2.872, 16.178, 18.837], [-2.53, 17.999, 20.079], [-0.878, 19.005, 18.994], [-0.867, 18.392, 16.839], [-1.752, 21.763, 17.432], [0.866, 8.436, 19.272], [2.508, 10.01, 19.261], [2.49, 10.428, 17.128], [0.825, 13.425, 16.738], [0.734, 12.55, 18.802], [2.376, 13.402, 20.009], [2.62, 15.3, 18.972], [0.873, 16.359, 18.25], [0.772, 17.858, 19.888], [2.55, 19.142, 19.308], [2.514, 19.426, 17.046], [0.472, 21.682, 17.457], [0.393, -0.004, 15.582], [-0.74, 2.962, 15.553], [-5.853, 1.651, 15.725], [-0.31, 5.655, 16.571], [-4.929, 5.016, 15.952], [-1.751, 8.146, 16.025], [-6.25, 7.776, 16.424], [-5.673, 10.835, 15.698], [1.467, 7.195, 14.995], [0.833, 9.714, 15.245], [-3.867, 8.234, 14.593], [-3.382, 2.855, 14.895], [-3.935, 12.78, 14.498], [-2.594, 5.644, 14.685], [-7.948, 6.703, 14.534], [-8.197, 9.302, 14.559], [-6.368, 12.326, 13.15], [-0.205, 1.433, 13.15], [-1.438, 10.033, 13.15], [-0.616, 4.3, 13.15], [-5.135, 3.727, 13.15], [-1.027, 7.166, 13.15], [-5.546, 6.593, 13.15], [-5.957, 9.46, 13.15], [1.438, 6.02, 12.087], [1.027, 8.886, 12.087], [-3.492, 8.313, 12.087], [-2.67, 2.58, 12.087], [-3.903, 11.18, 12.087], [-3.081, 5.446, 12.087], [-7.6, 4.873, 12.087], [-8.011, 7.74, 12.087], [-6.162, 10.893, 10.54], [0.0, 0.0, 10.54], [-1.232, 8.6, 10.54], [-0.411, 2.867, 10.54], [-4.93, 2.293, 10.54], [-0.822, 5.733, 10.54], [-5.341, 5.16, 10.54], [-5.752, 8.026, 10.54], [-8.217, 9.173, 9.466], [1.232, 7.453, 9.466], [-3.287, 6.88, 9.466], [0.822, 10.32, 9.466], [-3.698, 9.746, 9.466], [-2.876, 4.013, 9.466], [-4.108, 12.613, 9.466], [-7.806, 6.306, 9.466], [-5.957, 9.46, 7.986], [-6.368, 12.326, 7.986], [-1.027, 7.166, 7.986], [-0.205, 1.433, 7.986], [-1.438, 10.033, 7.986], [-0.616, 4.3, 7.986], [-5.135, 3.727, 7.986], [-5.546, 6.593, 7.986], [-8.011, 7.74, 7.0], [1.438, 6.02, 7.0], [-3.081, 5.446, 7.0], [1.027, 8.886, 7.0], [-3.492, 8.313, 7.0], [-2.67, 2.58, 7.0], [-3.903, 11.18, 7.0], [-7.6, 4.873, 7.0]]}, "structure_after_dft": {"cell_A": [[3.287, 9.173, 0.0], [-9.86, 4.587, 0.0], [0.0, 0.0, 27.149]], "symbols": ["P", "P", "P", "P", "P", "P", "P", "P", "P", "P", "P", "P", "P", "P", "P", "P", "P", "P", "P", "P", "P", "P", "P", "P", "P", "P", "P", "P", "Ti", "Ti", "Ti", "Ti", "Ti", "Ti", "Ti", "Ti", "Ti", "Ti", "Ti", "Ti", "Ti", "Ti", "Ti", "Ti", "Ti", "Ti", "Ti", "Ti", "Ti", "Ti", "Ti", "Ti", "Ti", "Ti", "Ti", "Ti", "Ti", "Ti", "Ti", "Ti", "Ti", "Ti", "Ti", "Ti", "Ti", "Ti", "Ti", "Ti", "Ti", "Ti", "Ti", "Ti", "Ti", "Ti", "Ti", "Ti", "Ti", "Ti", "Ti", "Ti", "Ti", "Ti", "Ti", "Ti", "Ti", "Ti", "Ti", "Ti", "Ti", "Ti", "Ti", "Ti"], "positions_A": [[-5.553, 13.208, 19.487], [-3.809, 14.44, 20.104], [-4.014, 14.445, 16.453], [-5.398, 17.133, 16.776], [-5.492, 17.138, 19.065], [-4.336, 19.079, 19.125], [-4.26, 19.296, 16.838], [-6.039, 21.722, 16.987], [-2.512, 12.678, 19.806], [-0.626, 13.789, 19.962], [-0.986, 15.142, 18.219], [-2.832, 16.162, 18.722], [-2.549, 17.979, 19.978], [-0.833, 18.974, 19.01], [-0.821, 18.406, 16.829], [-1.67, 21.634, 17.401], [0.918, 8.416, 19.241], [2.566, 9.978, 19.248], [2.443, 10.432, 17.117], [0.859, 13.433, 16.691], [0.747, 12.501, 18.754], [2.441, 13.319, 19.91], [2.683, 15.226, 18.862], [0.917, 16.329, 18.276], [0.816, 17.807, 19.915], [2.59, 19.117, 19.324], [2.546, 19.441, 17.09], [0.559, 21.646, 17.517], [0.303, -0.108, 15.587], [-0.772, 2.939, 15.475], [-5.786, 1.7, 15.725], [-0.302, 5.637, 16.439], [-4.994, 4.994, 16.023], [-1.751, 8.156, 16.076], [-6.165, 7.785, 16.285], [-5.594, 10.829, 15.628], [1.479, 7.148, 14.925], [0.824, 9.75, 15.213], [-3.77, 8.344, 14.518], [-3.372, 2.954, 14.782], [-3.939, 12.765, 14.507], [-2.718, 5.72, 14.672], [-7.93, 6.506, 14.545], [-8.176, 9.166, 14.577], [-6.368, 12.326, 13.132], [-0.205, 1.433, 13.132], [-1.438, 10.033, 13.132], [-0.616, 4.3, 13.132], [-5.135, 3.727, 13.132], [-1.027, 7.166, 13.132], [-5.546, 6.593, 13.132], [-5.957, 9.46, 13.132], [1.438, 6.02, 12.117], [1.027, 8.886, 12.117], [-3.492, 8.313, 12.117], [-2.67, 2.58, 12.117], [-3.903, 11.18, 12.117], [-3.081, 5.446, 12.117], [-7.6, 4.873, 12.117], [-8.011, 7.74, 12.117], [-6.162, 10.893, 10.551], [0.0, 0.0, 10.551], [-1.232, 8.6, 10.551], [-0.411, 2.867, 10.551], [-4.93, 2.293, 10.551], [-0.822, 5.733, 10.551], [-5.341, 5.16, 10.551], [-5.752, 8.026, 10.551], [-8.217, 9.173, 9.548], [1.232, 7.453, 9.548], [-3.287, 6.88, 9.548], [0.822, 10.32, 9.548], [-3.698, 9.746, 9.548], [-2.876, 4.013, 9.548], [-4.108, 12.613, 9.548], [-7.806, 6.306, 9.548], [-5.957, 9.46, 8.008], [-6.368, 12.326, 8.008], [-1.027, 7.166, 8.008], [-0.205, 1.433, 8.008], [-1.438, 10.033, 8.008], [-0.616, 4.3, 8.008], [-5.135, 3.727, 8.008], [-5.546, 6.593, 8.008], [-8.011, 7.74, 7.094], [1.438, 6.02, 7.094], [-3.081, 5.446, 7.094], [1.027, 8.886, 7.094], [-3.492, 8.313, 7.094], [-2.67, 2.58, 7.094], [-3.903, 11.18, 7.094], [-7.6, 4.873, 7.094]]}}, {"contact_thickness": "10 planes", "contact_strains": [-0.0048, -0.0213], "area_A2": 105.52, "weight": 0.5, "values": {"electron_barrier_eV": 1.08, "hole_barrier_eV": 0.438, "work_function_of_slab_underside_eV": 3.85, "vacuum_level_change_on_adding_sheet_eV": 0.961, "rigid_work_of_separation_J_per_m2": 7.159, "spacing_between_outer_planes_A": 1.376}, "largest_force_eV_per_A": 0.02, "structure_from_learned_potential": {"cell_A": [[3.287, 9.173, 0.0], [-9.86, 4.587, 0.0], [0.0, 0.0, 29.748]], "symbols": ["P", "P", "P", "P", "P", "P", "P", "P", "P", "P", "P", "P", "P", "P", "P", "P", "P", "P", "P", "P", "P", "P", "P", "P", "P", "P", "P", "P", "Ti", "Ti", "Ti", "Ti", "Ti", "Ti", "Ti", "Ti", "Ti", "Ti", "Ti", "Ti", "Ti", "Ti", "Ti", "Ti", "Ti", "Ti", "Ti", "Ti", "Ti", "Ti", "Ti", "Ti", "Ti", "Ti", "Ti", "Ti", "Ti", "Ti", "Ti", "Ti", "Ti", "Ti", "Ti", "Ti", "Ti", "Ti", "Ti", "Ti", "Ti", "Ti", "Ti", "Ti", "Ti", "Ti", "Ti", "Ti", "Ti", "Ti", "Ti", "Ti", "Ti", "Ti", "Ti", "Ti", "Ti", "Ti", "Ti", "Ti", "Ti", "Ti", "Ti", "Ti", "Ti", "Ti", "Ti", "Ti", "Ti", "Ti", "Ti", "Ti", "Ti", "Ti", "Ti", "Ti", "Ti", "Ti", "Ti", "Ti"], "positions_A": [[-8.641, 15.392, 21.628], [-7.368, 17.14, 22.161], [-7.392, 17.886, 20.062], [-9.762, 19.919, 19.354], [-9.148, 19.707, 21.593], [-7.416, 20.957, 22.199], [-7.216, 22.273, 20.433], [-8.854, 23.66, 20.449], [-5.492, 16.024, 22.231], [-3.801, 17.349, 22.748], [-3.901, 17.64, 17.704], [-5.224, 19.937, 19.617], [-5.58, 19.769, 21.872], [-4.156, 21.457, 22.368], [-3.945, 21.654, 20.176], [-4.939, 24.549, 19.318], [-2.364, 10.927, 22.412], [-0.53, 12.167, 22.099], [-0.86, 12.658, 20.012], [-2.975, 15.467, 20.295], [-2.509, 15.586, 22.475], [-0.576, 16.62, 22.56], [-0.858, 17.812, 20.689], [-2.73, 18.778, 21.133], [-2.252, 20.292, 22.698], [-0.683, 21.468, 21.639], [-0.819, 20.986, 19.371], [-1.817, 24.667, 20.123], [0.357, 0.152, 18.612], [0.272, 3.067, 18.307], [-5.066, 2.036, 18.415], [-0.859, 5.958, 18.528], [-5.389, 4.894, 18.57], [-2.036, 8.363, 18.327], [-5.084, 7.712, 18.645], [-6.216, 10.635, 18.787], [0.846, 8.354, 18.495], [0.812, 10.582, 17.059], [-3.826, 9.766, 17.162], [-2.595, 3.827, 18.199], [-4.118, 12.589, 17.106], [-3.273, 6.408, 16.955], [-7.66, 6.161, 17.154], [-8.45, 10.441, 17.064], [-6.368, 12.326, 15.837], [-0.205, 1.433, 15.837], [-1.438, 10.033, 15.837], [-0.616, 4.3, 15.837], [-5.135, 3.727, 15.837], [-1.027, 7.166, 15.837], [-5.546, 6.593, 15.837], [-5.957, 9.46, 15.837], [1.438, 6.02, 14.652], [1.027, 8.886, 14.652], [-3.492, 8.313, 14.652], [-2.67, 2.58, 14.652], [-3.903, 11.18, 14.652], [-3.081, 5.446, 14.652], [-7.6, 4.873, 14.652], [-8.011, 7.74, 14.652], [-6.162, 10.893, 13.136], [0.0, 0.0, 13.136], [-1.232, 8.6, 13.136], [-0.411, 2.867, 13.136], [-4.93, 2.293, 13.136], [-0.822, 5.733, 13.136], [-5.341, 5.16, 13.136], [-5.752, 8.026, 13.136], [-8.217, 9.173, 12.077], [1.232, 7.453, 12.077], [-3.287, 6.88, 12.077], [0.822, 10.32, 12.077], [-3.698, 9.746, 12.077], [-2.876, 4.013, 12.077], [-4.108, 12.613, 12.077], [-7.806, 6.306, 12.077], [-5.957, 9.46, 10.514], [-6.368, 12.326, 10.514], [-1.027, 7.166, 10.514], [-0.205, 1.433, 10.514], [-1.438, 10.033, 10.514], [-0.616, 4.3, 10.514], [-5.135, 3.727, 10.514], [-5.546, 6.593, 10.514], [-8.011, 7.74, 9.47], [1.438, 6.02, 9.47], [-3.081, 5.446, 9.47], [1.027, 8.886, 9.47], [-3.492, 8.313, 9.47], [-2.67, 2.58, 9.47], [-3.903, 11.18, 9.47], [-7.6, 4.873, 9.47], [-5.752, 8.026, 7.97], [-6.162, 10.893, 7.97], [-0.822, 5.733, 7.97], [0.0, 0.0, 7.97], [-1.232, 8.6, 7.97], [-0.411, 2.867, 7.97], [-4.93, 2.293, 7.97], [-5.341, 5.16, 7.97], [-7.806, 6.306, 7.0], [-8.217, 9.173, 7.0], [-2.876, 4.013, 7.0], [1.232, 7.453, 7.0], [-3.287, 6.88, 7.0], [0.822, 10.32, 7.0], [-3.698, 9.746, 7.0], [-4.108, 12.613, 7.0]]}, "structure_after_dft": {"cell_A": [[3.287, 9.173, 0.0], [-9.86, 4.587, 0.0], [0.0, 0.0, 29.748]], "symbols": ["P", "P", "P", "P", "P", "P", "P", "P", "P", "P", "P", "P", "P", "P", "P", "P", "P", "P", "P", "P", "P", "P", "P", "P", "P", "P", "P", "P", "Ti", "Ti", "Ti", "Ti", "Ti", "Ti", "Ti", "Ti", "Ti", "Ti", "Ti", "Ti", "Ti", "Ti", "Ti", "Ti", "Ti", "Ti", "Ti", "Ti", "Ti", "Ti", "Ti", "Ti", "Ti", "Ti", "Ti", "Ti", "Ti", "Ti", "Ti", "Ti", "Ti", "Ti", "Ti", "Ti", "Ti", "Ti", "Ti", "Ti", "Ti", "Ti", "Ti", "Ti", "Ti", "Ti", "Ti", "Ti", "Ti", "Ti", "Ti", "Ti", "Ti", "Ti", "Ti", "Ti", "Ti", "Ti", "Ti", "Ti", "Ti", "Ti", "Ti", "Ti", "Ti", "Ti", "Ti", "Ti", "Ti", "Ti", "Ti", "Ti", "Ti", "Ti", "Ti", "Ti", "Ti", "Ti", "Ti", "Ti"], "positions_A": [[-8.642, 15.437, 21.635], [-7.284, 17.182, 22.082], [-7.338, 17.893, 19.98], [-9.744, 19.866, 19.343], [-9.07, 19.742, 21.595], [-7.366, 21.048, 22.194], [-7.086, 22.486, 20.508], [-8.773, 23.822, 20.44], [-5.426, 16.026, 22.155], [-3.713, 17.38, 22.629], [-3.86, 17.619, 17.616], [-5.276, 19.848, 19.674], [-5.58, 19.784, 22.0], [-4.097, 21.436, 22.34], [-3.98, 21.614, 20.138], [-4.874, 24.568, 19.268], [-2.347, 11.042, 22.438], [-0.505, 12.272, 22.078], [-0.789, 12.632, 19.95], [-2.926, 15.346, 20.255], [-2.451, 15.584, 22.425], [-0.52, 16.652, 22.495], [-0.708, 17.856, 20.601], [-2.63, 18.752, 20.966], [-2.211, 20.243, 22.637], [-0.707, 21.55, 21.702], [-0.84, 20.972, 19.339], [-1.8, 24.58, 20.054], [0.368, 0.061, 18.563], [0.366, 3.043, 18.266], [-5.087, 2.048, 18.356], [-0.837, 5.939, 18.394], [-5.36, 4.853, 18.481], [-2.064, 8.38, 18.44], [-5.108, 7.711, 18.682], [-6.257, 10.596, 18.744], [0.774, 8.251, 18.487], [0.785, 10.496, 17.048], [-3.85, 9.705, 17.167], [-2.522, 3.792, 18.1], [-4.101, 12.574, 17.062], [-3.301, 6.508, 16.959], [-7.68, 6.144, 17.105], [-8.403, 10.46, 16.977], [-6.368, 12.326, 15.776], [-0.205, 1.433, 15.776], [-1.438, 10.033, 15.776], [-0.616, 4.3, 15.776], [-5.135, 3.727, 15.776], [-1.027, 7.166, 15.776], [-5.546, 6.593, 15.776], [-5.957, 9.46, 15.776], [1.438, 6.02, 14.668], [1.027, 8.886, 14.668], [-3.492, 8.313, 14.668], [-2.67, 2.58, 14.668], [-3.903, 11.18, 14.668], [-3.081, 5.446, 14.668], [-7.6, 4.873, 14.668], [-8.011, 7.74, 14.668], [-6.162, 10.893, 13.107], [0.0, 0.0, 13.107], [-1.232, 8.6, 13.107], [-0.411, 2.867, 13.107], [-4.93, 2.293, 13.107], [-0.822, 5.733, 13.107], [-5.341, 5.16, 13.107], [-5.752, 8.026, 13.107], [-8.217, 9.173, 12.13], [1.232, 7.453, 12.13], [-3.287, 6.88, 12.13], [0.822, 10.32, 12.13], [-3.698, 9.746, 12.13], [-2.876, 4.013, 12.13], [-4.108, 12.613, 12.13], [-7.806, 6.306, 12.13], [-5.957, 9.46, 10.532], [-6.368, 12.326, 10.532], [-1.027, 7.166, 10.532], [-0.205, 1.433, 10.532], [-1.438, 10.033, 10.532], [-0.616, 4.3, 10.532], [-5.135, 3.727, 10.532], [-5.546, 6.593, 10.532], [-8.011, 7.74, 9.565], [1.438, 6.02, 9.565], [-3.081, 5.446, 9.565], [1.027, 8.886, 9.565], [-3.492, 8.313, 9.565], [-2.67, 2.58, 9.565], [-3.903, 11.18, 9.565], [-7.6, 4.873, 9.565], [-5.752, 8.026, 7.985], [-6.162, 10.893, 7.985], [-0.822, 5.733, 7.985], [0.0, 0.0, 7.985], [-1.232, 8.6, 7.985], [-0.411, 2.867, 7.985], [-4.93, 2.293, 7.985], [-5.341, 5.16, 7.985], [-7.806, 6.306, 7.089], [-8.217, 9.173, 7.089], [-2.876, 4.013, 7.089], [1.232, 7.453, 7.089], [-3.287, 6.88, 7.089], [0.822, 10.32, 7.089], [-3.698, 9.746, 7.089], [-4.108, 12.613, 7.089]]}}], "notes_on_the_results": {"notes": ["in the first cell, the contact's top atoms have rearranged, by up to 0.91 Å over the learned potential's relaxation and DFT's, while the slab's underside was held flat, so the barriers and the step in the vacuum level include any change that this makes in the contact", "in the first cell, the atoms of the sheet's lowest plane lie from 0.55 to 2.96 Å over the contact's top plane, and the barriers are means over places that differ by up to 0.52 eV", "in the second cell, the contact's top atoms have rearranged, by up to 1.35 Å over the learned potential's relaxation and DFT's, while the slab's underside was held flat, so the barriers and the step in the vacuum level include any change that this makes in the contact", "in the second cell, the atoms of the sheet's lowest plane lie from −0.87 to 2.48 Å over the contact's top plane, and the barriers are means over places that differ by up to 0.49 eV", "a bond in the sheet has changed by over 10%, so the barriers only say where the free sheet's edges would lie"]}, "run_times": ["starting structure from the learned potential PET-MAD, 2 runs (92 to 108 atoms): 83 to 169 s each on 16 vCPUs (AMD EPYC, Intel Xeon).", "r²SCAN+rVV10 relaxation in our DFT code (92 atoms): 913 s on 16 vCPUs (AMD EPYC).", "r²SCAN+rVV10 single point in our DFT code, 2 runs (92 to 108 atoms): 106 to 229 s each on 60 vCPUs (AMD EPYC, Intel Xeon).", "r²SCAN+rVV10 single points on the whole and its two parts in our DFT code (92 atoms): 269 s on 16 vCPUs (AMD EPYC).", "r²SCAN+rVV10 relaxation in our DFT code (108 atoms): 867 s on 60 vCPUs (Intel Xeon).", "r²SCAN+rVV10 single points on the whole and its two parts in our DFT code (108 atoms): 304 s on 60 vCPUs (Intel Xeon)."]}